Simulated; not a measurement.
{"formula": "LaIrPdGe2", "space_group": "P4/nmm", "property": "orbital make-up of the electronic states", "method": {"name": "r²SCAN, with Löwdin's projections of the states", "program": "our DFT code", "known_error": "In our tests on 61 crystals, our DFT code and VASP agreed within 0.05 eV on a centre and 1 point on a share nine times in ten, but another choice of orbitals often changes a share by 10 to 60% of itself, and typically moves a centre by 0.1 eV, or by 0.3 for an early metal's d and 0.7 for a metal's p."}, "notes": ["Our DFT code projects the states on free atoms' orbitals, made orthogonal by Löwdin's method, and our own script averages over energy, so counts and shares are approximate.", "A shell's centre is the mean energy of the middle 80% of its filled states, over all its element's atoms, and its marks are the means around their 10% and 90% points. Its count includes its share of the bonds, so a formally empty shell has one too.", "Energies are from the Fermi level, and states are counted down to −12 eV, or −17 for La 5d, Ge 4s and Ge 4p. A shell may have gaps between its marks, so its centre is a mean and needn't be a level. Weight in a distant band can pull a mark far out, and the centre too.", "Densities of states are of both spins, and are converged to about 5%, except beside narrow peaks and in dips. Those at the Fermi level are averaged over about 0.1 eV, so beside a steep edge they take in its tail.", "The rest of the states lies in shells that aren't named, such as most elements' outer s, or in no orbital, as between the atoms. Most metals' empty p shells aren't projected on, so their neighbours' counts and shares take in part of that weight.", "The d shell of La is wide enough to take in part of the neighbours' states, so its weight in the filled states and at the Fermi level can be too high.", "The f shell of La is empty in the free atom, so its count is mixed in from other states, and its weight in the filled states and at the Fermi level depends much on the projection.", "These states are calculated without spin–orbit coupling, which would split Ir 5d."], "structure": {"origin_choice": 2, "cell": {"a": 4.405, "c": 9.892}, "sites": [["La", "2c", 0.25, 0.25, 0.2574], ["Ir", "2c", 0.25, 0.25, 0.6223], ["Pd", "2a", 0.75, 0.25, 0], ["Ge", "2b", 0.75, 0.25, 0.5], ["Ge", "2c", 0.25, 0.25, 0.8681]], "relaxed_in": "r²SCAN", "starting_structure": "a calculated one from the Open Quantum Materials Database"}, "values": {"filled_shells": {"La 5d": {"electrons_per_atom": 2.1, "centre_eV": -2.67, "lower_mark_eV": -8.1, "upper_mark_eV": -0.3}, "La 4f": {"electrons_per_atom": 0.2, "centre_eV": -1.94, "lower_mark_eV": -5.3, "upper_mark_eV": -0.2}, "Ir 5d": {"electrons_per_atom": 8.0, "centre_eV": -2.86, "lower_mark_eV": -5.1, "upper_mark_eV": -1.1}, "Pd 4d": {"electrons_per_atom": 9.3, "centre_eV": -3.36, "lower_mark_eV": -4.8, "upper_mark_eV": -1.8}, "Ge 4s": {"electrons_per_atom": 1.4, "centre_eV": -9.01, "lower_mark_eV": -10.4, "upper_mark_eV": -3.8}, "Ge 4p": {"electrons_per_atom": 2.8, "centre_eV": -3.39, "lower_mark_eV": -6.2, "upper_mark_eV": -0.5}}, "states_at_the_fermi_level_per_eV_per_atom": 0.53, "mean_states_per_eV_per_atom_in_ranges_from_the_fermi_level": {"−1.5 to 0 eV": 0.6, "−0.3 to 0 eV": 0.62, "0 to 0.3 eV": 0.45, "0 to 1.5 eV": 0.4}, "shares_at_the_fermi_level_percent": {"Ge 4p": 33, "La 5d": 25, "Ir 5d": 17, "Pd 4d": 12, "Ge 4s": 3, "La 4f": 3, "the rest": 7}, "states_at_the_fermi_level_per_eV_per_atom_of_its_element": {"La 5d": 0.67, "La 4f": 0.076, "Ir 5d": 0.45, "Pd 4d": 0.32, "Ge 4s": 0.039, "Ge 4p": 0.43}}, "ground_state": {"method": "r²SCAN", "program": "our DFT code", "energy_above_hull_meV_per_atom": 0, "magnetic_order": "none"}, "notes_on_the_results": {"notes": ["Within 1.5 eV of the Fermi level the density of states, per eV and atom and averaged over about 0.1 eV, is highest (0.79) at −0.65 eV. It stays above half of that from −1.28 to +0.83 eV. Within 1.5 eV of the Fermi level it is lowest (0.30) at the upper end of that range."]}, "run_times": {"this_property": ["Our DFT code, r²SCAN single point with density of states (10 atoms, 256 k-points, 1,575-point k-mesh for the density of states): 22 s on 16 vCPUs (AMD EPYC)."]}}